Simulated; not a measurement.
{"formula": "BaTe4O9", "space_group": "C2/c", "property": "point defect", "of": {"defect": "N on O's site", "site": ["O", "8f", 0.0064, 0.4975, 0.0566]}, "method": {"name": "r²SCAN supercell at one k-point, searched from several starting structures in PBEsol, relaxed in VASP, given its energies by single points in our DFT code, corrected for its size, and set against HSE06's band edges", "program": "VASP 6.6.1 for the supercells' structures, with our DFT code for their energies, our DFT code for the band edges and the permittivity, and pydefect 0.10.1 for the correction", "known_error": "Twenty-four acceptors' levels were 0.26 eV from measured ones on average, and mostly too deep; formation energies were 0.5 eV off for Schottky and Frenkel pairs, nearly all in halides, and a like calculation of neutral oxygen vacancies was 0.8 eV off. All those tests but the oxygen vacancies' had VASP's energies for the supercells, and not our DFT code's. The cells weren't relaxed again in our DFT code, which would usually change the energies only slightly."}, "notes": ["N₂ and O₂ are taken as no richer than at 1000 K and 1 bar, and all else is at 0 K.", "No charge more positive than +3 was calculated, though it may reach one, so a level may be missing, and the formation energy too high. Each charge's spin was chosen at a k-point that splits degenerate levels, and in PBEsol unless another came close there, so a higher one may be the true one. Only the nearest neighbours are listed, so longer bonds may be left out. HSE06 often makes so wide a gap too narrow, by a few tenths of an eV or, in the widest, by over 2 eV, so levels may lie further from one edge or both than is given, and one just inside the true gap may be missed. The edges' error also passes into the formation energies of charged states, and of those with a shallow or localised carrier.", "The remaining notes are on the crystal's structure and ground state.", "The gap in r²SCAN is typically 20 to 30% too narrow, by our tests."], "caution": "Some of these results are doubtful; see the notes after them.", "values": {"host_band_gap_eV": 4.3, "stable_charges": null, "transition_levels": [{"charges": "+3/-1", "above_valence_band_eV": null, "below_conduction_band_eV": null}], "formation_energy_with_fermi_level_at_valence_band_top_eV": {"+3": null, "+2": null, "+1": null, "-1": 4.86}, "formation_energy_with_fermi_level_in_mid_gap_eV": 2.71, "growth_for_these_energies": {"favours_the_defect": "most", "chemical_potentials_from_elements_at_0_K_eV": {"N": -1.03, "O": -1.59}, "in_equilibrium_with": ["N₂ gas at 1000 K and 1 bar", "elemental Te", "solid BaTe₃O₇ from the Materials Project"]}, "unpaired_electrons": {"+3": null, "-1": 0}}, "structure": {"cell": {"a": 19.693, "b": 4.55, "c": 23.294, "beta": 113.13}, "sites": [["Ba", "8f", 0.2089, 0.2174, 0.1596], ["Te", "8f", 0.0398, 0.323, 0.6528], ["Te", "8f", 0.0831, 0.348, 0.5086], ["Te", "8f", 0.1129, 0.1727, 0.2813], ["Te", "8f", 0.197, 0.0159, 0.4498], ["O", "8f", 0.0064, 0.4975, 0.0566], ["O", "8f", 0.0602, 0.2833, 0.1822], ["O", "8f", 0.0906, 0.2145, 0.746], ["O", "8f", 0.1128, 0.2611, 0.4349], ["O", "8f", 0.1261, 0.2633, 0.6412], ["O", "8f", 0.1361, 0.311, 0.0321], ["O", "8f", 0.1672, 0.0651, 0.8607], ["O", "8f", 0.203, 0.2355, 0.2763], ["O", "8f", 0.2383, 0.1782, 0.551]], "relaxed_in": "r²SCAN", "starting_structure": "a measured one from the Crystallography Open Database"}, "ground_state": {"method": "r²SCAN", "program": "our DFT code", "energy_above_hull_meV_per_atom": 0, "magnetic_order": "none"}, "notes_on_the_results": {"notes": ["Charges from +3 to −1 were calculated, in a supercell of 112 atoms whose images lie 9.1 Å apart. There, at one mean-value k-point, away from Γ, VASP relaxed 19 defect structures with PBEsol, and then, with r²SCAN, the best at each charge that the defect held. A relaxation stops, often at its first step in the second functional, once it is predicted to gain under 4 meV more in the first or 8 meV in the second, and that gain is counted. One that runs out of steps may have up to 50 meV left. The size correction (after Kumagai and Oba) uses a static permittivity of 10 to 32 by axis. Of three sites it is on the one that is lowest at a charge of −1, by 0.20 and 1.15 eV in PBEsol. Its other charges were started only there, and on another site its levels may differ. Of the nine sites that O has, only three were calculated.", "Aligned by the mean electrostatic potential, HSE06's valence-band top lies 0.51 eV below r²SCAN's, and its conduction-band bottom 0.27 eV above r²SCAN's, whose gap is 3.52 eV with the supercell's settings. These values leave out spin–orbit coupling, which narrows the ground state's gap by 0.07 eV. Unless it is said below, a deep level stays put while those edges move, so its depth changes by that edge's shift.", "The formation energies and levels are from single points in our DFT code with r²SCAN, at the same k-point, on the structures that VASP relaxed: the perfect cell's and the defect's at charges of +3, +2, +1, 0 and −1, and also as the trapped hole distorts it. The elements' energies are our DFT code's too, as the chemical potentials are. The structures, the spins, the orbitals that decide which states count and the relaxation that follows a capture are VASP's. So are r²SCAN's own gap and band edges above.", "At a charge of −1, it has 3 Te at 1.98 to 2.12 Å, where O had 3 Te at 1.94 to 2.31 Å. At a charge of +3, with two unpaired electrons and 82% of the atoms' spin on one N and one O, it has 1 O at 1.27 Å, where O had 3 Te at 1.94 to 2.31 Å (of which 3 Te are now 2.30 to 3.16 Å away), and lies 0.8 Å off the site, and 2 Te atoms have moved 0.9 to 1.0 Å away from the defect's site.", "The following capture's numbers are only for information, and aren't settled, since one of its two states is never stable. At a charge of 0 the defect can capture an electron from the conduction-band bottom, which frees 3.19 eV. The atoms then move, by 4.4 amu^½ Å in mass-weighted distance, and give 0.89 eV to phonons, so the emission peaks at 2.31 eV. Of that relaxation, 0.19 eV is the correction for the cell's size, mostly for the ions' polarisation beyond it. The motion and its forces are only those within the cell. By the forces that set off that motion, the phonons' mean energy is 60 meV, and so the Huang–Rhys factor is 15. That makes the band 0.54 eV wide at half its height in the cold, and 0.60 eV at 300 K. The two states' parabolas cross 1.5 eV up, which is the classical barrier to capture without light. Any error in HSE06's gap passes into these energies. This capture is at the level (0/−1), 1.11 eV above the valence-band top and 3.19 eV below the conduction-band bottom. That isn't among the levels above, since the state at a charge of 0 didn't come out stable. In that state the hole traps itself. 25% of its orbital is on one Te, with 22% on one N and 26% in all on two O nearby. The Te's 3 bonds to O, of 1.84 to 2.23 Å, shorten by between 0.02 and 0.13 Å, and its bond to N, of 2.12 Å, shortens by 0.05 Å.", "At a charge of +3 at least one starting structure didn't settle, or rearranged the whole cell, and is left out.", "With the Fermi level at the valence-band top, the formation energy is 3.75 eV at a charge of 0. By these runs that charge is never stable.", "With two or more holes, this defect may have a lower structure than the search found, since the atoms around it can then bond or move in more ways than were tried. So the values that this is likeliest to change aren't given, and the others are for the structures that were found."]}, "run_times": {"this_property": ["Our DFT code, HSE06 single point with band energies (56 atoms, 12 k-points, bands at 3 k-points): 13 min on 32 vCPUs (AMD EPYC).", "Our DFT code, r²SCAN single point with band energies (56 atoms, 40 k-points, bands at 4 k-points): 27 s on 16 vCPUs (AMD EPYC).", "Our DFT code, r²SCAN DFPT Γ-point phonons, permittivity and Born charges with their ground state (56 atoms, 12 k-points, further k-points of its own for the field's response): 5.2 min on 16 vCPUs (AMD EPYC).", "pydefect, finite-size charge corrections, 29 runs: 2 to 7 s each on 4 vCPUs (Intel Xeon), summing to 86 s.", "Our DFT code, r²SCAN single point, 7 runs (112 atoms, 1 k-point): from 2.0 min to 5.3 min (spin-polarised) on 4 vCPUs (Intel Xeon), summing to 23 min.", "Our DFT code, r²SCAN single point with band energies (56 atoms, 40 k-points, bands at 12 k-points): 4.2 min on 4 vCPUs (Intel Xeon).", "Its runs, timed or not, include those on the perfect crystal, and any on an element, but not those behind its hull of competing phases."]}}